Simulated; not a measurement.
{"formula": "Li3Tl2NiO6", "space_group": "C2/m", "property": "effective masses", "method": {"name": "r²SCAN+U without spin–orbit coupling or phonons, as the bare bands' conductivity masses, averaged over each edge's carriers at 300 K", "program": "The DFT code and BoltzTraP2 26.3.1"}, "notes": ["A carrier's mass is the harmonic mean over directions.", "The distance to the next band is the least at one k-point, among the states within 0.1 eV of the edge.", "The moments are held in their order, which a real crystal may have lost at 300 K. Another order, even of nearly the same energy, can halve or double a heavy mass.", "Values are capped at 50 mₑ. A heavier mass is only rough, and the interpolation's noise can make it far too light.", "These masses can depend strongly on the U, and with the same U two codes differed by a quarter in one of our tests. Real carriers in such a crystal may hop as small polarons, which are left out.", "The remaining notes are on the crystal's structure and ground state.", "In our tests on oxides, the gap in r²SCAN with a U missed measured ones by 0.5 eV on average, and was about as often too wide as too narrow.", "r²SCAN+U can choose the wrong magnetic order, or give one to a crystal that really has none."], "caution": "Some of these results are doubtful; see the notes after them.", "values": {"electron_mass_mₑ": 3.1, "electron_masses_by_direction_mₑ": {"at 5° from [10−1]": 2.4, "along b": 2.7, "along [101]": 5.9}, "electron_density_of_states_mass_mₑ": 3.9, "effective_density_of_conduction_states_at_300_K_per_cm3": 1.9e+20, "distance_to_the_next_conduction_band_of_its_spin_eV": 1.12, "hole_mass_mₑ": 2.4, "hole_masses_by_direction_mₑ": {"along b": 1.3, "at 15° from the normal to the ab plane": 2.3, "at 15° from a": "over 50"}, "hole_density_of_states_mass_mₑ": 3.9, "effective_density_of_valence_states_at_300_K_per_cm3": 1.9e+20, "distance_to_the_next_valence_band_of_its_spin_eV": 0.5}, "structure": {"cell": {"a": 5.41, "b": 9.812, "c": 5.117, "beta": 107.11}, "sites": [["Li", "2a", 0, 0, 0], ["Li", "4g", 0, 0.3687, 0], ["Tl", "4h", 0, 0.1707, 0.5], ["Ni", "2d", 0, 0.5, 0.5], ["O", "4i", 0.2829, 0, 0.7283], ["O", "8j", 0.225, 0.3533, 0.7426]], "relaxed_in": "r²SCAN+U (U = 2.4 eV on Ni)", "starting_structure": "a calculated one from the Alexandria database"}, "ground_state": {"method": "r²SCAN+U", "program": "dft", "energy_above_hull_meV_per_atom": 68, "magnetic_order": "antiferromagnetic"}, "notes_on_the_results": {"notes": ["Holes: 1.26 mₑ along b, 2.28 at 15° from the normal to the ab plane and 110 at 15° from a, with a harmonic mean of 2.42. Their density-of-states mass, with all bands and valleys, is 3.91 mₑ. At the edge's own wavevector, the next band of its spin lies 0.73 eV lower. Among the states within 0.1 eV of the edge, that vertical distance falls to about 0.50 eV.", "The gap of these bands, 0.64 eV, is well under HSE06's, 2.03, but HSE06 can overstate the gaps of such compounds, so either may be the nearer.", "The magnetic cell is twice as large as the crystal's primitive cell. That folds the bands, so the next band can be the same one, brought from another wavevector."], "on_the_method": {"known_error": "We have no test on magnets or on bands as narrow as its electrons', whose masses depend strongly on the functional and the U, and whose real carriers often hop as small polarons."}}, "run_times": {"this_property": ["r²SCAN+U single point with band energies, 6 runs (24 atoms, 144 k-points, spin-polarised): from 15 s (bands at 1 k-point) to 84 s (bands at 255 k-points) on 16 vCPUs, summing to 5.5 min.", "BoltzTraP2, band interpolation and Boltzmann transport (24 atoms, 4 bands, 551 irreducible k-points): 4 s on 4 vCPUs (AMD EPYC).", "Together these used 87 vCPU-minutes."]}}